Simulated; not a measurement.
{"formula": "Ti3In", "space_group": "P2_1/m", "property": "altermagnetism and spin splitting", "method": {"name": "r²SCAN", "program": "dft", "known_error": "Its classing of a given order agreed with a second analysis for all 137 antiferromagnets in our tests, so it is as sure as the calculated order and structure."}, "notes": ["The remaining notes are on the crystal's structure and ground state.", "r²SCAN can give a metal moments that are too large, or that the real one lacks, and can choose the wrong order."], "values": {"is_altermagnet": false, "largest_spin_moment_within_a_sphere_μB": 0.89}, "structure": {"cell": {"a": 5.358, "b": 4.752, "c": 5.768, "beta": 92.63}, "sites": [["Ti", "2e", 0.1363, 0.25, 0.4703], ["Ti", "2e", 0.1569, 0.25, 0.9766], ["Ti", "2e", 0.6529, 0.25, 0.2383], ["In", "2e", 0.658, 0.25, 0.7412]], "relaxed_in": "r²SCAN", "starting_structure": "a calculated one from the Open Quantum Materials Database"}, "ground_state": {"method": "r²SCAN", "program": "dft", "energy_above_hull_meV_per_atom": 0, "magnetic_order": "antiferromagnetic"}, "notes_on_the_results": {"notes": ["In the calculated order, spins are parallel out to 2.82 Å, and opposed in all of the Ti1–Ti3 pairs at 2.86 Å and in none of the Ti2–Ti3 pairs at 2.89 Å. An element's sites are numbered as they come in the structure. The real crystal's pattern can be another.", "It isn't an altermagnet, since a translation takes one spin's atoms to the other's, which makes the two spins' bands the same at every k-point. None of the orders that were searched is one.", "The remaining notes are on the crystal's structure and ground state.", "The crystal's relaxation began in space group Pmmn with 8 atoms in the primitive cell, and didn't keep that symmetry."]}}